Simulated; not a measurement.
{"formula": "ZrAg9", "space_group": "C2/m", "property": "Bader charges", "method": {"name": "r²SCAN, with Bader's analysis of the density", "program": "our DFT code", "known_error": "In our tests on over 100 crystals, our DFT code's and VASP's mean charges of an element differed by 0.01 e in the median, and by about 0.3 e at most, in perchlorates, where our DFT code's match a calculation with all the electrons."}, "notes": ["Sites are numbered by element in the order of the structure's list, and are given only where an element's atoms differ by 0.05 e or more.", "A Bader charge is not an oxidation state: in a salt it's usually smaller, and in an alloy it also counts how the atoms share the space.", "Our own script averages the atoms' charges, and gives any maximum of the density on a bond between two like atoms of a non-metal or metalloid to those atoms.", "Electrons between the atoms, as in an electride, count as an atom's unless the density has a maximum there."], "structure": {"cell": {"a": 9.219, "b": 4.084, "c": 9.404, "beta": 91.18}, "sites": [["Zr", "2a", 0, 0, 0], ["Ag", "2d", 0, 0.5, 0.5], ["Ag", "4i", 0.0996, 0, 0.3045], ["Ag", "4i", 0.2014, 0, 0.5995], ["Ag", "4i", 0.2989, 0, 0.8987], ["Ag", "4i", 0.401, 0, 0.2045]], "relaxed_in": "r²SCAN", "starting_structure": "a calculated one, made by putting other elements into a structure from the Materials Project or the Crystallography Open Database and relaxing it with the learned potential PET-OMat"}, "values": {"mean_charges_e": {"Zr": 1.6, "Ag": -0.18}, "charges_of_unlike_sites_e": {"Ag1": 0.01, "Ag2": -0.11, "Ag3": -0.01, "Ag4": -0.42, "Ag5": -0.26}, "mean_basin_volumes_Å3": {"Zr": 14.6, "Ag": 18.0}}, "ground_state": {"method": "r²SCAN", "program": "our DFT code", "energy_above_hull_meV_per_atom": 33, "magnetic_order": "none"}, "run_times": {"this_property": ["Our DFT code, r²SCAN single point with Bader charges (10 atoms, 576 k-points): 17 s on 16 vCPUs (AMD EPYC)."]}}